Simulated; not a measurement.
{"formula": "Cr2AsP", "space_group": "Pmmn", "property": "magnetic ground state among collinear orders", "method": {"name": "r²SCAN", "program": "dft", "known_error": "On metals of V to Ni other than oxides and halides in our tests, it told rightly whether a magnet has a net moment or is an antiferromagnet in 82 of 96, made strong magnets' net moments 14% too large on average, and gave moments to 13 of 22 that have no magnetic order. Its competing phases and elements may have used any of our builds. Put on one zero, their energies agreed within 0.13 meV per atom in nine of ten, but about one magnetic run in fifty ended in another state."}, "notes": ["The moments are spins alone, and a site's is that within a sphere whose radius is about 0.4 of its atom's shortest bond.", "Plain r²SCAN's moments in the antiferromagnetic metals that we tested were about right where the measured ones are large, but 1 to 2 μB too high where those are about 2 μB or less. Plain r²SCAN also gives moments, small or large, to many metals that have no magnetic order.", "r²SCAN's large moments on Cr made several metals' volumes over 5% too large in our tests."], "caution": "Some of these results are doubtful; see the notes after them.", "structure": {"origin_choice": 2, "cell": {"a": 3.63, "b": 5.604, "c": 6.131}, "sites": [["Cr", "4e", 0.25, 0.001, 0.2299], ["As", "2a", 0.25, 0.25, 0.5825], ["P", "2b", 0.25, 0.75, 0.9069]], "relaxed_in": "r²SCAN", "starting_structure": "a calculated one from the Open Quantum Materials Database"}, "values": {"magnetic_order": "antiferromagnetic", "kind_of_order_is_decided_in_this_method": true, "net_moment_μB_per_formula_unit": 0.0, "site_moments_μB": {"Cr": [2.64, -2.64]}, "list_of_orders": [{"order": "the ground state's order (spins opposed in all of the Cr–Cr pairs at 2.79 Å, all at 2.81 Å, all at 3.35 Å and none at 3.78 Å)", "energy_meV_per_magnetic_atom": -99}, {"order": "spins opposed in all of the Cr–Cr pairs at 2.79 Å, all at 2.81 Å, all at 3.35 Å and all at 3.78 Å", "energy_meV_per_magnetic_atom": -62}, {"order": "spins opposed in all of the Cr–Cr pairs at 2.79 Å, all at 2.81 Å, none at 3.35 Å and none at 3.78 Å", "energy_meV_per_magnetic_atom": -20}, {"order": "spins opposed in none of the Cr–Cr pairs at 2.79 Å, all at 2.81 Å, half at 3.35 Å and half at 3.78 Å", "energy_meV_per_magnetic_atom": -7.7}, {"order": "parallel spins", "energy_meV_per_magnetic_atom": 0}]}, "ground_state": {"method": "r²SCAN", "program": "dft", "energy_above_hull_meV_per_atom": 0}, "notes_on_the_results": {"notes": ["By their coarse meshes of k-points, the list's energies can be several meV off.", "The crystal's relaxation moved far from the starting structure.", "Spins are opposed in all of the Cr–Cr pairs at 2.79 Å and in all at 2.81 Å.", "This is the lowest state found from 30 collinear starts. The list's distances and energies, per Cr, are from rougher runs with fewer k-points, on one structure close to the final one. With the two compared states relaxed and with the full k-points, this state lies 73 meV per Cr below parallel spins. The list leaves out further states, from +13.5 up."]}}